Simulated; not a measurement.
{"fragment": "Ni(acac)2", "formula": "NiC10H14O4", "abbreviations": {"acac": "acetylacetonate, C5H7O2"}, "face": "NiSi(111)", "about": "Part of a network of reactions for the thermal atomic layer deposition of NiSi on itself. The slab was cut from the crystal at rev-vdW-DF2's lattice (a = 5.156, b = 3.364, c = 5.600 Å), and is 8.2 Å thick, with its lowest 57% of atoms held and Ni and Si outermost. In rev-vdW-DF2 it had the lowest surface energy, by only 1 to 3%, of 39 endings of 9 low-index faces that aren't polar, each in its smallest cell, at chemical potentials midway between those of the film's equilibria with its two neighbouring solids. In rev-vdW-DF2's tests of this slab with Cl, CO and an adatom, a finer k-mesh than the energies' moved an energy of adsorption by up to 0.01 eV (0.8%), a wider cell (where the site was the same) by 0.009 eV (0.7%), and more held layers by 0.03 eV (2.3%), where the percentages are of those energies' mean size.", "method": "Plane-wave PAW DFT. rev-vdW-DF2 made the structures and vibrations, from starts that learned potentials proposed, and r²SCAN+rVV10, optB88-vdW and RPBE are single points on those structures. optB88-vdW is close kin to rev-vdW-DF2, so their agreement shows little, and RPBE has no dispersion, so it binds large fragments too weakly. A star marks what is adsorbed. Each fragment is alone in its cell on a clean face, where a film that grows is crowded and rough. Energies are electronic, with no zero-point energy unless they say so. The slab is Ni56Si64, with its lowest 68 atoms held, in a cell of 1.54 nm² by 25 Å, with a dipole correction. Its k-mesh is 2×2 shifted for structures and 3×3 shifted for energies, which are extrapolated from a Gaussian smearing of 0.2 eV. Each energy had a search for lower electronic states. rev-vdW-DF2's also tested for a magnet, and the other methods have spin only where it found one. Free molecules and solids were relaxed in rev-vdW-DF2 too, in cells and meshes of their own, and each method has one cutoff for them and the slab. Atoms count as bonded within 1.22 times the sum of their covalent radii plus 0.1 Å, and hollows of different stacking aren't told apart. Wavenumbers are with the slab held still, so by the reduced mass the stretch of a bond to one of its atoms is too low, by up to about half where that atom is much the lighter.", "search": "The learned potential PET-MAD relaxed 112 starts, which were made by bringing the free molecule down onto the face, and as that could put its centre on the slab, 72 more that were docked. It then tried 96 changes to the lowest. Another learned potential relaxed 144 more starts. DFT relaxed 4 of the proposed structures. Its metal stayed off the slab. ", "known_errors": ["Against 9 binding energies of H, O and small molecules on Ru, Rh and Ir, derived from measurements, the mean absolute error was 0.33 eV (29% of the mean size) in rev-vdW-DF2, 0.49 (43%) in r²SCAN+rVV10, 0.33 (29%) in optB88-vdW and 0.29 (25%) in RPBE. In rev-vdW-DF2, all of them were too strong. RPBE's error is mostly that of NH₃ and two alkanes, which it binds too weakly or not at all. In rev-vdW-DF2, 7 differences between them of over 0.2 eV (0.61 on average) were 25% off, and 100% had the right sign. So rev-vdW-DF2 missed our pass mark (0.2 eV and 25%, with differences under 50% off and 85% right in sign). Trends between faces are barely tested. No measured case had a halogen, a precursor or a large ligand, or was on Mo or a compound.", "In all 26 whole reactions that were checked against tabulated enthalpies (of metal halides, carbonyls and RuO₄), all four methods put the way from the gaseous precursor to the film too far uphill, by a mean 1.6 to 1.9 eV a molecule (47% to 57% of the mean size). Their spread doesn't show this error, and how it's shared among the steps is unknown.", "A random 75 early fragments were searched again, about three times as hard and from another seed. In rev-vdW-DF2 that found a state over 0.1 eV lower (3% of a mean formation energy) in 6 of them, by at most 0.8 eV. The larger ones among them had had about 50 to 65 starts on PET-MAD, where later ones have 112."], "adsorption_energy_eV": {"reaction": "Ni(acac)2(g) → Ni(acac)2*", "rev-vdW-DF2": -2.47, "r²SCAN+rVV10": -2.86, "optB88-vdW": -2.65, "RPBE": -0.01, "range": "2.85 eV, 143% of their mean size (0.39 eV without RPBE)", "signs": "too near zero to tell"}, "formation_energy_eV": {"reaction": "Ni(solid) + 10 CH4(g) + 4 H2O(g) → Ni(acac)2* + 17 H2(g)", "rev-vdW-DF2": 8.68, "r²SCAN+rVV10": 9.55, "optB88-vdW": 8.13, "RPBE": 12.85, "range": "4.72 eV, 48% of their mean size (1.42 eV without RPBE)", "signs": "agree"}, "desorption": {"about": "Whole, by detailed balance with an ideal gas, assuming that every collision sticks with no barrier, on 15 sites a nm². It may react sooner. The adsorbate's atoms vibrate harmonically on a rigid slab, with imaginary modes and those under 50 cm⁻¹ raised to that, which understates the entropy of what is loosely bound.", "°C": [200, 300, 400], "rev-vdW-DF2_zero_point_change_on_adsorbing_eV": -0.02, "free_energy_of_adsorption_at_10_Pa_eV": {"rev-vdW-DF2": [-0.91, -0.58, -0.26], "r²SCAN+rVV10": [-1.3, -0.97, -0.65], "optB88-vdW": [-1.09, -0.77, -0.45]}, "log10_rate_constant_per_s": {"rev-vdW-DF2": [-6.0, -1.5, 1.7], "r²SCAN+rVV10": [-10.2, -4.9, -1.3], "optB88-vdW": [-8.0, -3.1, 0.3], "range": [4.2, 3.4, 3.0]}, "unbound_at_this_structure_or_too_weakly_bound_for_a_rate_in": ["RPBE"]}, "in_rev-vdW-DF2": {"bonded": "Ni to 1 Si; C to 1 Si; O to 1 Si (×2)", "bonds_to_the_slab_Å": {"Ni1–Si(s)": [2.8], "C6–Si(s)": [2.0], "O7–Si(s)": [1.77], "O15–Si(s)": [1.79]}, "own_bonds_Å": {"C2–C6": 1.52, "Ni1–O7": 1.95, "C6–O7": 1.47, "C6–C8": 1.49, "C8–C10": 1.35, "C10–C11": 1.49, "Ni1–O15": 1.93, "C10–O15": 1.41, "C16–C20": 1.5, "Ni1–O21": 1.83, "C20–O21": 1.28, "C20–C22": 1.4, "C22–C24": 1.4, "C24–C25": 1.5, "Ni1–O29": 1.83, "C24–O29": 1.29}, "bader_charge_e": -1.59, "bader_charges_e": {"Ni1": 0.96, "C2": 0.03, "C6": -0.1, "O7": -1.24, "C8": -0.04, "C10": 0.4, "C11": 0.04, "O15": -1.27, "C16": 0.01, "C20": 0.73, "O21": -1.07, "C22": -0.05, "C24": 0.72, "C25": 0.01, "O29": -1.07}, "work_function_eV": {"clean": 4.92, "with_it": 3.88}, "largest_move_of_a_slab_atom_Å": 0.52, "wavenumbers_cm-1": "39 52 69 73 80 85 95 105 113 114 165 174 177 186 198 232 240 241 256 259 279 331 344 371 407 413 429 457 477 484 527 560 585 637 652 685 702 765 774 811 853 923 934 939 996 1000 1005 1007 1009 1017 1019 1062 1140 1161 1172 1266 1268 1338 1341 1350 1356 1379 1402 1406 1413 1417 1421 1423 1431 1434 1502 1510 1626 2889 2914 2918 2930 2973 2996 2998 2998 3010 3031 3049 3051 3076 3115", "poses_and_their_eV_above_it_on_the_structures_mesh": [["Ni to 1 Si; C to 1 Si; O to 1 Si (×2)", 0.0], ["Ni to 1 Si; C to 1 Si; O to 1 Si (×2)", 0.07], ["Ni to 1 Si; C to 1 Si (×2); O to 1 Si", 0.17]], "structure_Å": "Ni1 0.00 0.00 2.11; C2 3.90 0.20 2.63; H3 4.24 1.11 2.10; H4 3.40 0.51 3.56; H5 4.78 -0.40 2.88; C6 2.94 -0.59 1.76; O7 1.81 0.29 1.43; C8 2.48 -1.84 2.42; H9 3.20 -2.34 3.07; C10 1.25 -2.39 2.31; C11 0.74 -3.58 3.06; H12 0.41 -4.36 2.35; H13 1.51 -3.99 3.73; H14 -0.15 -3.29 3.65; O15 0.28 -1.80 1.47; C16 -0.88 3.71 3.63; H17 -0.75 4.30 2.70; H18 -1.73 4.11 4.19; H19 0.05 3.84 4.21; C20 -1.07 2.27 3.27; O21 -0.02 1.69 2.80; C22 -2.32 1.65 3.43; H23 -3.14 2.24 3.84; C24 -2.54 0.29 3.17; C25 -3.88 -0.33 3.45; H26 -4.49 0.28 4.12; H27 -4.41 -0.45 2.49; H28 -3.75 -1.34 3.87; O29 -1.67 -0.51 2.67; Si(s) 1.37 0.79 -0.21; Si(s) 3.72 -1.17 0.01; Si(s) 0.50 -2.18 -0.26"}, "run_times": ["a search for a fragment's poses with the learned potential PET-MAD (149 atoms): 3,573 s on 16 vCPUs (AMD EPYC).", "relaxations with a learned potential, and not DFT (149 atoms): 68 s on one shared H100.", "rev-vdW-DF2 relaxation of a slab, 6 runs (120 to 149 atoms): 55 to 839 s each on 16 vCPUs (AMD EPYC, Intel Xeon).", "rev-vdW-DF2 single point on a slab, with a search for lower electronic states, 3 runs (120 to 149 atoms): 33 to 644 s each on 16 vCPUs (AMD EPYC).", "r²SCAN+rVV10 single point on a slab, with a search for lower electronic states, 2 runs (120 to 149 atoms): 370 to 415 s each on 16 vCPUs (AMD EPYC).", "optB88-vdW single point on a slab, with a search for lower electronic states, 2 runs (120 to 149 atoms): 115 to 129 s each on 16 vCPUs (AMD EPYC).", "RPBE single point on a slab, with a search for lower electronic states, 2 runs (120 to 149 atoms): 73 to 82 s each on 16 vCPUs (AMD EPYC).", "rev-vdW-DF2 force constants of an adsorbate by finite differences in the DFT code, 5 runs (149 atoms): 720 to 1,476 s each on 16 vCPUs (AMD EPYC)."]}